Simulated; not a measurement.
{"formula": "InS", "space_group": "R3m", "property": "Pockels effect", "method": {"name": "r²SCAN perturbation theory for χ⁽²⁾, the Raman tensors and the Born charges, and r²SCAN+rVV10 finite displacements for the vibrations at Γ, in a clamped cell at 0 K and at low optical frequency", "program": "The DFT code, with our own scripts for combining those by Veithen, Gonze and Ghosez's formula", "known_error": "In our tests on three crystals whose gaps in r²SCAN are under 1.5 eV, CdSe's r was 0.9 times the measured one, GaAs's 1.4 times, and CuCl's had the wrong sign."}, "notes": ["r is in Voigt's notation, with x along a and z along c. Symmetry gives the entries that aren't listed, and all change sign in the inverted crystal.", "Each largest value is over all polarisations of the light and directions of the field. The field's sense, which isn't given, is the one that makes r positive, and its parts' signs follow that.", "A field E changes the refractive index n by −n³rE/2.", "The remaining notes are on the crystal's structure and ground state.", "The gap in r²SCAN+rVV10 is typically 20 to 30% too narrow, by our tests."], "structure": {"cell": {"a": 3.869, "c": 24.354}, "sites": [["In", "3a", 0, 0, 0], ["In", "3a", 0, 0, 0.1146], ["S", "3a", 0, 0, 0.2853], ["S", "3a", 0, 0, 0.4959]], "relaxed_in": "r²SCAN+rVV10", "starting_structure": "a calculated one from the Open Quantum Materials Database"}, "values": {"largest_r_pm_per_V": 2.68, "largest_n3r_pm_per_V": 43.9, "largest_n3r_over_the_permittivity_along_the_field_pm_per_V": 4.47, "of_the_largest_r": {"light_polarised": "at θ = 84° from z and φ = 30° from x", "field": "at θ = 87° from z and φ = 30° from x", "electrons_part_pm_per_V": 2.52, "ions_part_pm_per_V": 0.15, "clamped_permittivity_along_the_field": 9.82, "vibrations_that_give_most": [{"frequency_cm-1": 256, "part_pm_per_V": 0.25, "kinetic_energy": "78% on S and 22% on In"}, {"frequency_cm-1": 258, "part_pm_per_V": -0.16, "kinetic_energy": "82% on S and 18% on In"}, {"frequency_cm-1": 48, "part_pm_per_V": 0.05, "kinetic_energy": "82% on In and 18% on S"}]}, "r_pm_per_V": {"r22": -2.65, "r33": -0.74, "r51": 0.27, "r13": 0.13}, "electrons_parts_pm_per_V": {"r22": -2.53, "r33": -0.62, "r51": 0.1, "r13": 0.09}, "ions_parts_pm_per_V": {"r22": -0.12, "r33": -0.11, "r51": 0.17, "r13": 0.04}, "refractive_indices_for_light_polarised": {"across c": 2.541, "along c": 2.417}}, "ground_state": {"method": "r²SCAN+rVV10", "program": "dft", "energy_above_hull_meV_per_atom": 14, "magnetic_order": "none"}, "notes_on_the_results": {"notes": ["The electrons' response keeps r²SCAN's own gap, which is about 1.2 eV on its k-mesh, though a mesh can miss the band edges. The cell is clamped, as above its acoustic resonances, so the part that a piezoelectric strain adds is left out.", "The product n³r is largest for about the same light and field as r.", "The ratio of n³r to the clamped permittivity along the field is largest for about the same light and field as r.", "The remaining notes are on the crystal's structure and ground state.", "The crystal lies 14 meV per atom above another structure of this formula, a measured one (COD 1540925) in space group Pnnm."]}, "run_times": {"this_property": ["r²SCAN DFPT Raman tensors and χ⁽²⁾ with their ground state (4 atoms, 6×6×6 k-mesh, 16×16×16 k-mesh for the density and further k-points of its own for the field's response): 5.7 min on 16 vCPUs (Intel Xeon).", "r²SCAN+rVV10 finite-difference Γ-point phonons with their ground state (4 atoms, 256 k-points): 27 s on 16 vCPUs (Intel Xeon).", "r²SCAN DFPT permittivity and Born charges with their ground state (4 atoms, 256 k-points, 1,372-point k-mesh for the density and further k-points of its own for the field's response): 77 s on 4 vCPUs (AMD EPYC).", "Together these used 1.7 vCPU-hours."]}}